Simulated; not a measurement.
{"formula": "Tl2AuF8", "space_group": "C2/m", "property": "electric field gradients and quadrupole couplings", "method": {"name": "r²SCAN", "program": "dft", "known_error": "These runs use the DFT code's usual PAW data, as the ground state did."}, "notes": ["The gradients are for atoms at rest. Vzz is the tensor's principal value of largest size. A coupling is the size of eQVzz/h, for the isotope's tabulated quadrupole moment Q (Stone, IAEA, INDC(NDS)-0833, 2021). A site's number counts its element's sites in the structure's order.", "Spin–orbit coupling is left out, which can move the gradients at and beside Tl and Au. In our tests it moved some heavy elements' by next to nothing, and Bi's in Bi₂Se₃ by over half.", "We haven't compared a gradient at Tl with measurement, so the known error doesn't cover it.", "The gradients are those of the magnetic state, whose order, uneven filling of the orbitals or slight distortion can give a site a gradient or an asymmetry that the structure's symmetry forbids. Where it makes a site's atoms differ, the largest is given. An NQR line leaves out the hyperfine field of that order, which would split it.", "The remaining notes are on the crystal's structure and ground state.", "With spin–orbit coupling a gap in r²SCAN is usually too narrow, so it needn't be nearer the real one than the gap without.", "r²SCAN can choose the wrong magnetic order, or give one to a crystal that really has none."], "caution": "Some of these results are doubtful; see the notes after them.", "values": {"sites": {"Tl": {"Vzz_1e21_V_per_m2": 17.1, "asymmetry": 0.62}, "Au": {"Vzz_1e21_V_per_m2": -4.38, "asymmetry": 0.93, "Vzz_axis": "along b", "isotope": "197Au", "quadrupole_coupling_size_MHz": 57.9, "highest_NQR_line_MHz": 32.9}, "F1": {"Vzz_1e21_V_per_m2": 15.9, "asymmetry": 0.34}, "F2": {"Vzz_1e21_V_per_m2": -9.69, "asymmetry": 0.91}, "F3": {"Vzz_1e21_V_per_m2": -11.6, "asymmetry": 0.95}}}, "structure": {"cell": {"a": 7.222, "b": 10.857, "c": 4.073, "beta": 101.12}, "sites": [["Tl", "4g", 0, 0.3346, 0], ["Au", "2a", 0, 0, 0], ["F", "4h", 0, 0.267, 0.5], ["F", "4i", 0.3784, 0, 0.7185], ["F", "8j", 0.187, 0.1484, 0.0784]], "relaxed_in": "r²SCAN", "starting_structure": "a calculated one from the Alexandria database"}, "ground_state": {"method": "r²SCAN", "program": "dft", "energy_above_hull_meV_per_atom": 59, "magnetic_order": "antiferromagnetic"}, "notes_on_the_results": {"notes": ["By Löwdin's projections in the DFT code, Au's d orbitals hold 9.21 electrons, and dxy + dx²−y² − (dxz + dyz)/2 − dz² is +0.33, with z along the axis of Vzz. These counts move charge from anions to cations, so they compare only between sites with like neighbours, and to about 0.03 electron. A positive imbalance makes Vzz more positive, but uneven p orbitals, which aren't counted, often outweigh it.", "The gradient at Au is less sure than the known error says. Those of linear gold(I) were 11 to 38% too small, and those of square-planar gold(III) up to 1.9 mm/s off, most of all where the measured one is near zero.", "Where the asymmetry is near 1, Vzz's sign and axis say little.", "The remaining notes are on the crystal's structure and ground state.", "Without a U, the gap in r²SCAN of a compound with moments on an open d shell can be several times too narrow."]}, "run_times": {"this_property": ["r²SCAN single point with electric field gradients (22 atoms, 300 k-points, spin-polarised): 2.1 min on 16 vCPUs (Intel Xeon).", "r²SCAN single point (22 atoms, 300 k-points, spin-polarised): 2.5 min on 16 vCPUs (Intel Xeon).", "Together these used 73 vCPU-minutes."]}}